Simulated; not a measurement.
{"formula": "Mg6AgIn2", "space_group": "P-62m", "property": "relaxed structure and formation energy", "method": {"name": "r²SCAN", "program": "dft", "known_error": "On alloys and other crystals with few anions or none in our tests, it missed measured formation enthalpies by 0.05 eV per atom and volumes by 1.5% on average. Its competing phases and elements may have used any of our builds. Put on one zero, their energies agreed within 0.13 meV per atom in nine of ten, but about one magnetic run in fifty ended in another state."}, "notes": ["A learned potential took the relaxation's first steps, and DFT finished it. No distortion of lower symmetry was looked for, except any that an order of spins or orbitals brings, so the crystal may be unstable against one.", "The hull is built from a list of measured and predicted phases of these elements, in the same method. Most of those were relaxed by a learned potential and then loosely by DFT, which in a few left the potential's cell as it was.", "In our tests the cohesive energies of 22 transition metals missed by 0.4 eV per atom on average, and a compound carries its elements' errors in proportion.", "The states at the Fermi level are averaged over about 0.1 eV.", "A label such as Mg1 counts that element's sites, in the structure's order.", "The formation energy is relative to hcp Mg, fcc Ag and tetragonal In.", "Our list of phases has no other structure of this formula, so none was compared."], "structure": {"cell": {"a": 8.14, "c": 3.386}, "sites": [["Mg", "3f", 0.3684, 0, 0], ["Mg", "3g", 0.7278, 0, 0.5], ["Ag", "1a", 0, 0, 0], ["In", "2d", "1/3", "2/3", 0.5]], "relaxed_in": "r²SCAN", "before_relaxation": {"source": "a calculated one from the Alexandria database", "space_group": "P-62m", "cell": {"a": 8.232, "c": 3.39}, "sites": [["Mg", "3f", 0.3643, 0, 0], ["Mg", "3g", 0.7268, 0, 0.5], ["Ag", "1a", 0, 0, 0], ["In", "2d", "1/3", "2/3", 0.5]]}}, "values": {"formation_energy_eV_per_atom": -0.145, "energy_above_hull_meV_per_atom": 0, "cohesive_energy_eV_per_atom": 2.14, "band_gap_eV": 0.0, "states_at_fermi_level_per_eV_per_atom": 0.35, "unenhanced_sommerfeld_coefficient_mJ_per_K2_per_mol_of_atoms": 0.82, "density_g_per_cm3": 4.13, "volume_Å3_per_atom": 21.59, "magnetic_order": "none", "dimensions_of_bonding": 3, "is_polar": false, "nearest_neighbours_Å": {"Mg–Ag": 2.79, "Mg–In": 2.99}, "neighbours": {"Mg1": "1 Ag at 3.00 Å, 4 In at 3.09 Å and 8 Mg (4 at 3.18, 2 at 3.38 and 2 at 3.39 Å)", "Mg2": "2 Ag at 2.79 Å, 2 In at 2.99 Å and 8 Mg (4 at 3.18, 2 at 3.38 and 2 at 3.39 Å)", "Ag": "9 Mg (6 at 2.79 and 3 at 3.00 Å)", "In": "9 Mg (3 at 2.99 and 6 at 3.09 Å) and 2 In at 3.39 Å"}, "shortest_distances_of_other_pairs_Å": {"Ag–Ag": 3.39}, "lowest_mixture_of_other_formulas": [{"formula": "Mg2In", "space_group": "P-62m", "share_of_atoms": 0.667, "formation_energy_eV_per_atom": -0.13, "structure_is_from": "the Materials Project"}, {"formula": "Mg2Ag", "space_group": "Fd-3m", "share_of_atoms": 0.333, "formation_energy_eV_per_atom": -0.16, "structure_is_from": "Alexandria"}], "energy_above_that_mixture_meV_per_atom": -6}, "notes_on_the_results": {"notes": ["The relaxed crystal is itself among the listed phases, one from Alexandria.", "No lower state came from starting with parallel or opposed spins."]}, "run_times": {"relaxation_and_ground_state": ["The learned potential PET-MAD, first guess at the structure, which DFT may not use (9 atoms): 14 s on 4 vCPUs (AMD EPYC).", "r²SCAN single point, 8 runs (9 atoms): from 9 s (300 k-points, light settings) to 20 s (275 k-points, spin-polarised, light settings) on 4 vCPUs (AMD EPYC), summing to 2.0 min.", "r²SCAN single point, 3 runs (18 atoms, spin-polarised, light settings): from 13 s (150 k-points) to 30 s (198 k-points) on 16 vCPUs (AMD EPYC), summing to 57 s.", "r²SCAN relaxation (9 atoms, 275 k-points, 5 steps): 18 s on 4 vCPUs (AMD EPYC).", "r²SCAN relaxation (9 atoms, 540 k-points, 4 steps): 13 s on 16 vCPUs (AMD EPYC).", "r²SCAN single point with band energies (9 atoms, 300 k-points, bands at 118 k-points): 13 s on 16 vCPUs (AMD EPYC).", "Together these used 32 vCPU-minutes."]}}